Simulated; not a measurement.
{"title": "GaCl₃(g) → GaCl₂* + Cl*, at the two atoms of one dimer (bare Ge and bare Sn) on otherwise H-covered Ge(001)-2×1", "sort": "dissociative adsorption", "process": "epitaxy on Ge from the vapour, or its doping, pretreatment or contamination", "equation": "GaCl₃(g) → GaCl₂* + Cl*", "surface": "H-covered Ge(001)-2×1: rows of dimers, eight to a cell. Each dangling bond bears H, except at the reacting site. The site is the two atoms of one dimer (Ge and Sn), which are bare. What it costs to uncover a site isn't counted. In the equation, * marks a group on the surface.", "molecules": ["gallium trichloride"], "series": [{"series": "dissociative adsorption, as the site's atoms change (reaction: GaCl₃(g) → GaCl₂* + Cl*; crystal: Ge; face: (001)-2×1; cover of the other sites: H; site: the two atoms of one dimer)", "what_changes": "the site's atoms", "here": "at the two atoms of one dimer (bare Ge and bare Sn)"}, {"series": "dissociative adsorption, as the reaction changes (crystal: Ge; face: (001)-2×1; cover of the other sites: H; at the two atoms of one dimer (bare Ge and bare Sn))", "what_changes": "the reaction", "here": "GaCl₃(g) → GaCl₂* + Cl*"}, {"series": "dissociative adsorption, as the site changes (reaction: GaCl₃(g) → GaCl₂* + Cl*; crystal: Ge; face: (001)-2×1; cover of the other sites: H; site's atoms: Ge and Sn)", "what_changes": "the site", "here": "at the two atoms of one dimer (bare Ge and bare Sn)"}], "method": {"slab": "The slab has 7 atomic layers, and was built at the bulk's r²SCAN+rVV10 lattice constants. Its lowest two layers are held, as is the underside's ending of H. The top's reconstruction and cover were chosen, and weren't tested against others. For this record DFT relaxed all but the 64 held atoms of the slab's 158 (SnGe₁₁₁H₄₆), in a periodic cell of 16.00 by 16.00 Å at 90° (2.56 nm²) that is 27.5 Å high.", "dft": "Plane-wave PAW DFT in our DFT code, with a cutoff of 510 eV (around which the plane waves fade out), the single k-point (0.25, 0.25), Gaussian smearing of 0.02 eV and a dipole correction. Each gas is one molecule in a box, at the same cutoff. Structures were converged on r²SCAN+rVV10's own forces, to 0.03 eV/Å unless a doubt says otherwise, by our optimiser, in which a learned potential only chooses the next point. Each energy is then a single point with a search for lower electronic states, magnetic ones included. The values in HSE06-D3(BJ), rev-vdW-DF2 and RPBE are such single points on r²SCAN+rVV10's structures, and not those methods' own minima or saddles. RPBE has no dispersion term, so can put a state that dispersion binds, as it does a large adsorbed molecule, far too high.", "search": "Paths were searched with the potential PET-MAD (PET-MAD-S 1.6, learned from r²SCAN without spin), with D3(BJ) added. From 2 choices of reacting atoms it relaxed 108 poses with the bonds half made, tried to climb from 19 of them to saddles, and drove the bonds from 10 other starts, and found 17 paths, repeats included. The choices were of these sorts: GaCl₂ goes to the Ge atom and Cl to the Sn atom; GaCl₂ goes to the Sn atom and Cl to the Ge atom. 2 of the lowest paths were then tried in DFT. The record gives one that runs downhill from the gas if there is one, and otherwise the lowest, preferring those without side reactions. A lower path, or another reaction altogether, may exist. Any barrier between the gas and the path's start wasn't searched for in DFT.", "clusters": "A value “on a cluster” is the slab's in HSE06-D3(BJ), plus the named method's less HSE06-D3(BJ)'s on H12Cl3GaGe8Sn, which is cut from each structure around the reacting atoms, with H on its 12 cut bonds. A gas is its own cluster. Those runs are our DFT code's, all-electron and scalar-relativistic, with the functionals in x2c-TZVPPall with added diffuse functions, and with no counterpoise correction. Whatever the cluster leaves out, such as most of a molecule's binding by dispersion, stays the hybrid's.", "zero_point_terms": "They are harmonic, from the vibrations of 10 atoms at and around the reacting bonds, with all the others held. Each is for r²SCAN+rVV10's own states, and needn't suit a method whose value is between others.", "warnings": "The optimiser's points go through the program's interface for dynamics, which can warn of a trajectory's energy whenever the search jumps to an unrelated structure. A real change of electronic state at a given structure shows against its single point, and is then listed as a doubt."}, "known_errors": ["This sort of step missed our check against measurements. Against 3 measured activation energies of hydrides' and HCl's sticking on Si(001) and Ge(001), with zero-point terms added and the lowest of our mechanisms for each, r²SCAN+rVV10 was off by 0.33 eV on average (98% of their mean size), and too low in each. On the same structures the error was 0.26 eV (77%) in HSE06-D3(BJ), 0.21 eV (62%) in rev-vdW-DF2, 0.19 eV (57%) in RPBE. An apparent activation energy of sticking is only a rough measure of the saddle's energy from the gas.", "In 94 random steps of this kind, a second search with two to four times the tries found a path more than 0.1 eV lower, or one with no barrier, in 6, where barriers averaged 1.0 eV. Six slower ones hadn't ended, and neither search can find a mechanism that wasn't among its routes.", "On our structures, mostly of non-metals, VASP's single points repeated 133 of r²SCAN+rVV10's barriers to 0.008 eV on average (1% of their mean size), and 159 reaction energies to 0.012 eV (1%). A finer k-mesh moved such values by under 0.01 eV on average (under 1%), and by 0.17 eV at most.", "Energies are electronic ones, extrapolated to no smearing, with no zero-point, thermal or entropy terms and no spin–orbit coupling. They hold for this slab and coverage, and the slab's size wasn't varied for this case."], "doubts": ["Some of these results are doubtful; see the notes after them."], "reacting_bonds": {"site_and_mechanism": "GaCl₂ goes to the Sn atom and Cl to the Ge atom", "bonds_to_form": ["Ga159–Sn12", "Cl160–Ge11"], "bonds_to_break": ["Ga159–Cl160"]}, "outcome": "No saddle was found, and the barrier is unknown. The atoms were dragged into the product's bonding, and fell out of it when they were let go.", "values": [{"quantity": "barrier", "definition": "No saddle was found, in r²SCAN+rVV10. The other methods didn't test that.", "eV": null}, {"quantity": "adsorption energy", "definition": "The energy of the adsorbed complex less that of the reactants apart. It's negative where the gas binds, before it reacts. Only places near the reacting sites were searched.", "eV": {"r²SCAN+rVV10": -2.02, "HSE06-D3(BJ)": -2.13, "rev-vdW-DF2": -1.64, "RPBE": -1.0, "ωB97M-V on a cluster": -2.11}, "agreement": "The slab's 3 methods with dispersion agree on the sign, and span 0.49 eV, or 24% of r²SCAN+rVV10's value. RPBE, without dispersion, has the same sign as r²SCAN+rVV10.", "zero_point_term_to_add_eV": {"r²SCAN+rVV10": 0.03}}, {"quantity": "reaction energy to the lowest product found", "definition": "The same equation's energy, to the lowest product of a separate search over sites and conformers, which a learned potential proposed and DFT relaxed. No path to that product was calculated. This case's series take this value. Its route or site, before it relaxed: GaCl₂ goes to the Ge atom and Cl to the Sn atom. In it Ge11 is bonded to Ga159, Ge27, Ge23 and Sn12; Sn12 is bonded to Cl160, Ge28, Ge24 and Ge11; Ga159 is bonded to Cl161, Cl162 and Ge11; Cl160 is bonded to Sn12.", "eV": {"r²SCAN+rVV10": -1.99, "HSE06-D3(BJ)": -2.16, "rev-vdW-DF2": -1.65, "RPBE": -0.98}, "agreement": "The slab's 3 methods with dispersion agree on the sign, and span 0.51 eV, or 26% of r²SCAN+rVV10's value. RPBE, without dispersion, has the same sign as r²SCAN+rVV10."}], "states": {"about": "All of these are r²SCAN+rVV10's, unless a key names another method. An atom's number is its place in the cell, and a bonded neighbour is any atom within about 1.3 times the sum of the covalent radii, which at a saddle can be a mere contact. Energies count from the surface before the step, with any arriving gas far away. Bader's charges are left out where their basins were doubtful, and on a slab with covalent bonds between like atoms, where their signs can mislead. Löwdin's are on another scale, and are too positive by the electrons that their orbitals miss, as their mean shows. A slab's gap and edges are those of the whole thin slab at its k-points, surface states and underside included, so they aren't the material's own. Those points omit Γ, so they can overstate even the slab's gap, and serve only to compare states. Where a molecule has no bound empty level, its LUMO is a state of its box. The dipole is the whole cell's, and is positive where its positive end is on top.", "in_order": [{"state": "the surface before the step", "is": "a minimum", "bonded_neighbours_Å": {"Ge11": "Ge23 2.43, Ge27 2.43, Sn12 2.73", "Sn12": "Ge28 2.71, Ge24 2.71, Ge11 2.73"}, "loewdin_charges_e": {"Ge11": 0.16, "Sn12": 0.08, "mean of all atoms": 0.03}, "gap_eV": {"r²SCAN+rVV10": 1.05, "HSE06-D3(BJ)": 1.43}, "band_edges_from_the_vacuum_eV": {"r²SCAN+rVV10": {"highest_filled": -5.06, "lowest_empty": -4.02}, "HSE06-D3(BJ)": {"highest_filled": -5.22, "lowest_empty": -3.79}}, "dipole_e_Å": 0.17}, {"state": "the arriving gas", "is": "a molecule of GaCl₃", "lengths_Å": {"Ga159–Cl160": 2.1}, "bonded_neighbours_Å": {"Ga159": "Cl160 2.10, Cl161 2.10, Cl162 2.10", "Cl160": "Ga159 2.10"}, "loewdin_charges_e": {"Ga159": 0.85, "Cl160": -0.21, "mean of all atoms": 0.05}, "homo_lumo_gap_eV": {"r²SCAN+rVV10": 5.66, "HSE06-D3(BJ)": 6.6}}, {"state": "the adsorbed complex", "is": "a minimum off the path, the lowest that was found with the gas whole, which may lie at another site", "energy_eV": -2.02, "lengths_Å": {"Ga159–Cl160": 2.52, "Ga159–Ge11": 2.43, "Cl160–Sn12": 2.51}, "bonded_neighbours_Å": {"Ge11": "Ga159 2.43, Ge23 2.44, Ge27 2.44, Sn12 2.65", "Sn12": "Cl160 2.51, Ge28 2.60, Ge24 2.60, Ge11 2.65", "Ga159": "Cl162 2.15, Cl161 2.15, Cl160 2.52, Ge11 2.43", "Cl160": "Sn12 2.51, Ga159 2.52"}, "loewdin_charges_e": {"Ge11": -0.14, "Sn12": 0.51, "Ga159": 0.55, "Cl160": -0.23, "mean of all atoms": 0.03}, "gap_eV": {"r²SCAN+rVV10": 1.79, "HSE06-D3(BJ)": 2.18}, "dipole_e_Å": -0.62, "other_bonds_since_the_reactants": "Ge11–Ga159 and Sn12–Cl160 formed"}, {"state": "the path's start", "is": "a minimum", "energy_eV": -1.86, "lengths_Å": {"Ga159–Sn12": 2.61, "Cl160–Ge11": 2.31, "Ga159–Cl160": 2.55}}, {"state": "the path's end", "is": "no minimum, but the point to which the atoms were dragged", "energy_eV": -1.82, "lengths_Å": {"Ga159–Sn12": 2.6, "Cl160–Ge11": 2.25, "Ga159–Cl160": 2.93}}]}, "structures": {"about": "Positions in Å of the reacting groups and the atoms that hold them, with the vacuum along +z. The slab is periodic in its plane, so two bonded atoms may be printed a cell apart. The minima and saddles are r²SCAN+rVV10's.", "the path's start": "Ge11 8.75 8.00 15.17; Sn12 11.40 8.00 15.53; Ge23 8.08 5.94 14.06; Ge24 11.93 5.91 14.07; Ge27 8.08 10.07 14.07; Ge28 11.93 10.10 14.07; Ga159 10.69 8.02 18.05; Cl160 8.22 7.99 17.42; Cl161 10.82 6.22 19.22; Cl162 10.77 9.88 19.13"}, "notes_on_the_results": {"doubts": ["The path's start is a minimum at -1.86 eV in r²SCAN+rVV10, in which Ga159–Cl160 parted already. No saddle was located for that, and the path covers only the way on from there.", "Another proposed path, which might be lower, came to nothing in DFT. It reacted in another way first."]}, "run_times": ["relaxations with the learned potential PET-MAD and D3(BJ) (158 atoms): 48 s on 8 vCPUs (AMD EPYC).", "r²SCAN+rVV10 relaxation in our DFT code, with the learned potential PET-MAD choosing the steps, 8 runs (158 to 162 atoms): 99 to 1,081 s each on 16 vCPUs (AMD EPYC, Intel Xeon).", "r²SCAN+rVV10 single point in our DFT code, with a search for lower electronic states, 10 runs (158 to 162 atoms): 179 to 826 s each on 16 vCPUs (AMD EPYC, AMD EPYC 9755, Intel Xeon, Intel Xeon 6975P-C).", "search for the step's paths with the learned potential PET-MAD and D3(BJ) (162 atoms): 2,894 s on 16 vCPUs (AMD EPYC).", "r²SCAN+rVV10 relaxation of a molecule in our DFT code, with the learned potential PET-MAD choosing the steps (4 atoms): 15 s on 8 vCPUs (AMD EPYC).", "r²SCAN+rVV10 single point of a molecule in our DFT code, with a search for lower electronic states (4 atoms): 17 s on 8 vCPUs (AMD EPYC).", "r²SCAN+rVV10 search for saddles and their ends in our DFT code, with the learned potential PET-MAD choosing the steps (162 atoms): 20,230 s on 16 vCPUs (AMD EPYC).", "rev-vdW-DF2 single point of a molecule in our DFT code, with a search for lower electronic states (4 atoms): 13 s on 8 vCPUs (AMD EPYC).", "RPBE single point of a molecule in our DFT code, with a search for lower electronic states (4 atoms): 8 s on 8 vCPUs (AMD EPYC).", "HSE06-D3(BJ) single point of a molecule in our DFT code, with a search for lower electronic states (4 atoms): 15 s on 8 vCPUs (AMD EPYC).", "rev-vdW-DF2 single point in our DFT code, with a search for lower electronic states, 3 runs (158 to 162 atoms): 312 to 657 s each on 16 vCPUs (AMD EPYC 9755, Intel Xeon).", "RPBE single point in our DFT code, with a search for lower electronic states, 3 runs (158 to 162 atoms): 223 to 321 s each on 16 vCPUs (Intel Xeon).", "HSE06-D3(BJ) single point in our DFT code, with a search for lower electronic states, 3 runs (158 to 162 atoms): 40 to 42 s each on one H100.", "r²SCAN+rVV10 force constants by finite differences in our DFT code, 2 runs (158 to 162 atoms): 1,089 to 1,520 s each on 16 vCPUs (AMD EPYC).", "r²SCAN+rVV10 force constants by finite differences in our DFT code (4 atoms): 50 s on 8 vCPUs (AMD EPYC).", "search for the lowest product with the learned potential PET-MAD and D3(BJ) (162 atoms): 584 s on 16 vCPUs (AMD EPYC).", "ωB97M-V single point in our DFT code, with a search for lower electronic states (162 atoms): 122 s on one H100.", "single points of a molecule or a capped cluster in HSE06-D3(BJ), ωB97M-V, r²SCAN+rVV10, in a triple-zeta basis, in our DFT code, 2 runs (4 to 21 atoms): 9 to 44 s each on 8 vCPUs (AMD EPYC, AMD EPYC 9755).", "single points of a molecule or a capped cluster in HSE06-D3(BJ), ωB97M-V, r²SCAN+rVV10, in a triple-zeta basis, in our DFT code (25 atoms): 77 s on 16 vCPUs (Intel Xeon)."]}